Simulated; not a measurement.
{"material": "amorphous SiO₂/largely crystalline HfO₂ with an oxide layer of 50% Ga and 50% In, at 10.9×10¹⁴ cations/cm²", "family": "thinner and thicker dipole layers between amorphous silica and largely crystalline hafnia", "design": {"dopant": "In", "codopant": "Ga", "share": 50, "cations": 12}, "added_cations_1e14_per_cm2": {"Ga": 5.44, "In": 5.44}, "method": "Learned potentials made this structure. NEP89 quenched the two films, and PET-MAD relaxed them, and then, with every mass set to 25 u, melted the middle of the stack at 5000 K, held it at 3200 K for 4.5 ps, cooled it to 1400 K in 9 ps and then to 100 K, and relaxed it. r²SCAN at 500 eV (PAW, Γ point, dipole correction) then relaxed it for up to 12 steps, towards 0.12 eV/Å. Atoms tagged 0 stayed where the potentials put them, and those tagged 2 moved as one body. The undoped stacks' and crystalline oxides' values were calculated beforehand in the DFT code, with the same PAW files. A threshold shift is the vacuum step of a blank, which is the same stack with a layer of HfO₂, less this stack's. The blank's layer has as many cations as this one. What HSE06 adds to the blank is taken from a blank with eight. No cell was tested for whether bonds still join the silica to the hafnia.", "check_against_measurements": "At this dose the method failed its check. With La, Al and Y, mean shifts from the blank were 0.37 V off, where predicting no shift gives 0.29, though the three came out in the measured order. From the stack with no layer, which wasn't the check's zero, they were 0.20 V off. The measured values were interpolated or scaled from other doses, and the other elements and quantities are unchecked at this one. No measured shift was compared for Ga. No measured shift was compared for In.", "limits": "There is no silicon channel, gate metal or fixed charge, and the layer was put at the interface by hand. The potentials have no explicit long-range electrostatics. PET-MAD's energies favour large dipoles more than r²SCAN's do, so it probably exaggerates differences between layers. The slab's free faces can set its gap. The melt's height is fixed by an assumed volume for each oxide, which the added thickness mostly repeats.", "note": "This is one small glass. Its step scatters from glass to glass by 0.6 to 1.2 V, depending on the layer, so only the mean of many is a prediction. A state's shares are as the DFT code divides it among the atoms, and another division would give other shares.", "zero_of_the_shifts": "The blank only adds HfO₂ to HfO₂, which should shift nothing, yet its vacuum step lies 0.41 ± 0.05 V from that of the stack with no layer, for an unknown cause. So the zero of these shifts is unsure by about that much, and those from the blank were mostly more negative than the measured ones. This layer's mean shift is negative from the blank and positive from the stack with no layer, so the calculation doesn't show which way it moves a threshold.", "threshold_shift_of_all_cells_V": {"mean": -0.045, "standard_error": 0.074, "cells": 126, "mean_from_the_stack_with_no_layer": 0.359}, "r2SCAN": {"vacuum_step_hafnia_less_silica_eV": -1.032, "slab_gap_eV": 2.603, "highest_filled_state_shares": {"O": 0.95, "Si": 0.0, "Hf": 0.01, "In": 0.02, "Ga": 0.02}, "lowest_empty_state_shares": {"O": 0.55, "Si": 0.03, "Hf": 0.03, "In": 0.27, "Ga": 0.12}, "threshold_shift_V": -0.576, "largest_force_left_eV_per_angstrom": 0.097, "dopants": {"Ga": {"effective_coordination_number": 4.03, "oxygen_bond_angstrom": 1.867, "share_of_its_oxygens_on_Si": 0.33, "share_of_its_oxygens_on_Hf": 0.33}, "In": {"effective_coordination_number": 4.78, "oxygen_bond_angstrom": 2.144, "share_of_its_oxygens_on_Si": 0.33, "share_of_its_oxygens_on_Hf": 0.46}}, "Si_O_Si_bridges": 42, "oxygens_on_one_Si": 12, "O_O_bonds": 0}, "structure_from_the_learned_potentials": {"cell_angstrom": [10.5, 10.5, 30.0], "elements": "O Si O O O O Si O O O Si O O O Si O O Si O Si O Si O O O Si O Si Si O Si Si O O O O Si O O O O O Si O O O O O Si Si Si Si O O O O O O O O Si O O Si Si Si O O Si O Si O Hf O O O Hf Hf Hf O O O Hf Hf O O O Hf Hf O O Hf O O O O Hf O O Hf Hf Hf O O O O O O Hf O Hf O O O O O Hf O Hf Hf O Hf O Hf O O O O O O Hf O Hf O O O O O Hf Hf O O O O O O O In Ga Ga O O O O O O In In O In O Ga O O In O O In O Ga Ga O O Ga", "tags": "101011110110010110111010100010111101110000100001001010100100000101101100222222211122122112121111122112221122211121212121212121212211221212111211111111111111111111111111111111", "positions_angstrom": [[5.498, 9.483, 12.788], [9.276, 6.598, 8.77], [1.479, 9.963, 10.302], [2.996, 5.014, 5.053], [7.391, 1.555, 11.17], [10.249, 7.588, 11.885], [8.89, 4.267, 12.471], [10.476, 6.868, 14.668], [1.563, 6.036, 6.784], [8.686, 6.401, 10.213], [0.472, 5.27, 14.473], [9.256, 2.443, 7.338], [2.486, 1.594, 8.777], [7.588, 0.711, 13.683], [8.118, 1.306, 7.227], [9.074, 10.352, 10.101], [3.05, 6.822, 9.805], [5.619, 5.34, 8.324], [3.624, 0.907, 11.104], [2.812, 0.373, 9.816], [7.734, 3.271, 12.977], [3.418, 9.474, 7.307], [5.401, 1.996, 12.822], [8.483, 7.932, 8.252], [6.428, 0.111, 16.304], [4.455, 5.193, 5.756], [5.246, 6.572, 5.394], [1.819, 4.564, 6.12], [6.173, 8.782, 11.496], [4.248, 5.209, 7.414], [3.831, 1.64, 12.579], [0.471, 3.45, 10.326], [1.854, 5.25, 13.627], [9.515, 3.921, 10.989], [0.328, 7.123, 8.716], [5.236, 7.561, 11.079], [1.443, 3.775, 16.952], [1.542, 4.479, 11.03], [0.644, 3.569, 8.625], [4.739, 2.2, 7.47], [10.146, 8.079, 6.342], [4.772, 8.794, 6.731], [8.709, 7.05, 11.691], [6.522, 4.073, 7.805], [7.016, 1.912, 6.193], [3.622, 9.763, 8.91], [6.17, 6.789, 7.852], [6.465, 9.781, 10.251], [5.922, 2.996, 6.714], [5.887, 7.631, 6.478], [7.579, 0.455, 10.018], [8.675, 8.676, 6.826], [3.033, 3.046, 12.625], [8.685, 10.321, 6.875], [0.69, 1.957, 10.859], [0.257, 4.085, 6.017], [2.465, 3.141, 6.642], [8.289, 5.777, 12.575], [2.119, 8.528, 7.16], [7.323, 1.287, 8.641], [10.026, 3.853, 7.471], [3.101, 0.407, 6.574], [5.366, 3.873, 5.454], [4.297, 6.315, 10.685], [0.922, 7.451, 7.223], [6.988, 1.869, 12.686], [3.795, 5.502, 11.986], [9.201, 5.213, 7.871], [2.547, 4.536, 12.334], [5.278, 5.287, 9.875], [3.167, 1.871, 7.322], [7.318, 8.254, 5.988], [9.711, 2.371, 23.417], [8.356, 9.375, 24.878], [3.105, 5.871, 24.888], [8.355, 5.87, 24.879], [9.723, 5.87, 23.411], [7.054, 4.118, 24.517], [9.723, 9.372, 23.409], [9.232, 5.834, 21.229], [6.966, 4.653, 19.365], [7.169, 10.472, 19.003], [1.809, 7.62, 24.518], [7.06, 7.621, 24.509], [1.807, 2.4, 20.562], [8.297, 0.635, 22.927], [5.906, 2.373, 24.946], [0.311, 2.292, 19.296], [8.208, 7.771, 20.93], [3.047, 4.113, 22.937], [2.948, 3.692, 16.434], [1.801, 0.623, 24.525], [9.539, 0.696, 19.125], [4.25, 9.352, 21.298], [6.59, 7.24, 19.993], [2.192, 8.185, 12.592], [5.655, 9.18, 19.681], [0.653, 2.371, 24.947], [5.576, 4.119, 23.133], [6.912, 6.368, 18.125], [2.998, 4.195, 20.831], [4.471, 5.871, 23.415], [0.327, 4.118, 23.134], [5.915, 5.876, 24.937], [1.435, 9.217, 14.991], [9.523, 2.281, 21.233], [3.06, 7.623, 22.933], [5.575, 0.625, 23.133], [4.459, 2.372, 23.424], [1.758, 9.387, 20.973], [2.99, 0.551, 20.629], [3.982, 4.301, 19.116], [5.916, 9.37, 24.939], [5.376, 2.404, 17.438], [5.586, 7.623, 23.121], [0.899, 2.261, 17.293], [7.054, 0.624, 24.516], [9.616, 3.997, 19.339], [4.47, 9.373, 23.417], [0.311, 9.249, 19.49], [3.097, 2.374, 24.906], [2.882, 7.586, 20.762], [8.298, 4.112, 22.929], [8.229, 3.953, 20.776], [0.664, 5.875, 24.942], [9.552, 9.429, 21.179], [3.105, 9.374, 24.889], [4.221, 2.426, 21.221], [0.327, 0.625, 23.134], [3.046, 0.635, 22.938], [4.173, 7.932, 17.031], [4.078, 5.914, 21.335], [1.802, 4.118, 24.524], [8.348, 2.373, 24.897], [3.973, 8.036, 19.149], [0.338, 7.622, 23.124], [7.018, 2.29, 20.695], [8.311, 7.623, 22.924], [8.145, 0.606, 20.739], [0.173, 5.867, 19.53], [6.994, 9.449, 21.243], [0.663, 9.368, 24.94], [9.39, 7.545, 19.351], [1.376, 7.532, 19.277], [4.787, 8.244, 15.093], [6.092, 8.282, 17.77], [4.491, 0.431, 19.231], [3.385, 9.227, 13.935], [10.482, 0.32, 11.121], [9.241, 0.133, 14.276], [3.276, 0.73, 13.76], [8.507, 6.543, 16.976], [7.646, 8.222, 11.983], [9.743, 0.834, 15.862], [10.193, 9.116, 17.35], [0.503, 4.624, 15.944], [1.556, 7.848, 10.64], [6.48, 9.397, 14.64], [5.372, 5.896, 17.035], [5.495, 2.827, 19.39], [8.542, 8.955, 14.992], [9.514, 7.772, 16.132], [10.338, 10.162, 12.881], [10.029, 4.279, 13.61], [8.325, 0.074, 17.263], [1.56, 0.333, 18.929], [2.861, 6.527, 17.004], [1.285, 0.097, 16.604], [1.536, 5.659, 20.939], [4.858, 0.713, 17.222], [0.594, 8.406, 13.512], [3.464, 10.04, 16.757], [1.32, 4.46, 18.452], [3.825, 4.972, 17.369]]}, "structure_after_r2SCAN": {"cell_angstrom": [10.5, 10.5, 30.0], "elements": "O Si O O O O Si O O O Si O O O Si O O Si O Si O Si O O O Si O Si Si O Si Si O O O O Si O O O O O Si O O O O O Si Si Si Si O O O O O O O O Si O O Si Si Si O O Si O Si O Hf O O O Hf Hf Hf O O O Hf Hf O O O Hf Hf O O Hf O O O O Hf O O Hf Hf Hf O O O O O O Hf O Hf O O O O O Hf O Hf Hf O Hf O Hf O O O O O O Hf O Hf O O O O O Hf Hf O O O O O O O In Ga Ga O O O O O O In In O In O Ga O O In O O In O Ga Ga O O Ga", "tags": "101011110110010110111010100010111101110000100001001010100100000101101100222222211122122112121111122112221122211121212121212121212211221212111211111111111111111111111111111111", "positions_angstrom": [[5.61, 9.521, 12.716], [9.276, 6.598, 8.77], [1.516, 9.963, 10.26], [2.996, 5.014, 5.053], [7.571, 1.533, 11.153], [10.354, 7.545, 11.818], [8.992, 4.274, 12.49], [10.698, 6.818, 14.566], [1.563, 6.036, 6.784], [8.68, 6.405, 10.21], [0.642, 5.213, 14.434], [9.256, 2.443, 7.338], [2.486, 1.594, 8.777], [7.732, 0.672, 13.619], [8.118, 1.306, 7.227], [9.158, 10.338, 9.981], [3.156, 6.822, 9.743], [5.619, 5.34, 8.324], [3.693, 0.881, 11.078], [2.839, 0.38, 9.813], [7.847, 3.258, 12.969], [3.418, 9.474, 7.307], [5.532, 1.976, 12.735], [8.483, 7.932, 8.252], [6.653, -0.019, 16.152], [4.455, 5.193, 5.756], [5.246, 6.572, 5.394], [1.819, 4.564, 6.12], [6.276, 8.776, 11.452], [4.248, 5.209, 7.414], [3.958, 1.614, 12.544], [0.528, 3.459, 10.321], [1.999, 5.181, 13.575], [9.602, 3.977, 10.992], [0.328, 7.123, 8.716], [5.342, 7.556, 11.038], [1.73, 3.628, 16.774], [1.657, 4.454, 10.975], [0.644, 3.569, 8.625], [4.739, 2.2, 7.47], [10.146, 8.079, 6.342], [4.772, 8.794, 6.731], [8.8, 7.038, 11.689], [6.522, 4.073, 7.805], [7.016, 1.912, 6.193], [3.622, 9.763, 8.91], [6.17, 6.789, 7.852], [6.564, 9.765, 10.206], [5.922, 2.996, 6.714], [5.887, 7.631, 6.478], [7.665, 0.443, 9.985], [8.675, 8.676, 6.826], [3.171, 3.022, 12.553], [8.685, 10.321, 6.875], [0.712, 1.966, 10.864], [0.257, 4.085, 6.017], [2.465, 3.141, 6.642], [8.406, 5.788, 12.613], [2.119, 8.528, 7.16], [7.323, 1.287, 8.641], [10.026, 3.853, 7.471], [3.101, 0.407, 6.574], [5.366, 3.873, 5.454], [4.38, 6.326, 10.663], [0.922, 7.451, 7.223], [7.122, 1.847, 12.658], [3.892, 5.514, 11.958], [9.201, 5.213, 7.871], [2.675, 4.506, 12.269], [5.334, 5.262, 9.875], [3.167, 1.871, 7.322], [7.318, 8.254, 5.988], [10.078, 2.169, 23.172], [8.723, 9.173, 24.632], [3.472, 5.669, 24.642], [8.722, 5.669, 24.634], [10.09, 5.668, 23.165], [7.421, 3.916, 24.271], [10.09, 9.17, 23.163], [9.585, 5.64, 20.982], [7.305, 4.457, 19.128], [7.48, 10.289, 18.796], [2.176, 7.419, 24.272], [7.427, 7.42, 24.263], [2.153, 2.198, 20.375], [8.664, 0.433, 22.682], [6.273, 2.171, 24.7], [0.644, 2.103, 19.123], [8.551, 7.578, 20.688], [3.414, 3.912, 22.691], [3.187, 3.513, 16.142], [2.168, 0.421, 24.279], [9.851, 0.532, 18.911], [4.603, 9.143, 21.053], [6.935, 7.049, 19.751], [2.356, 8.165, 12.483], [5.993, 8.97, 19.447], [1.02, 2.169, 24.702], [5.943, 3.917, 22.887], [7.209, 6.17, 17.884], [3.342, 4.012, 20.579], [4.838, 5.67, 23.17], [0.694, 3.917, 22.889], [6.282, 5.674, 24.692], [1.632, 9.171, 14.842], [9.878, 2.097, 20.994], [3.427, 7.421, 22.688], [5.942, 0.423, 22.887], [4.826, 2.171, 23.179], [2.11, 9.202, 20.737], [3.33, 0.361, 20.406], [4.33, 4.139, 18.865], [6.284, 9.168, 24.693], [5.545, 2.265, 17.208], [5.953, 7.421, 22.876], [1.178, 2.114, 17.088], [7.421, 0.422, 24.271], [9.957, 3.813, 19.097], [4.838, 9.171, 23.171], [0.654, 9.057, 19.271], [3.464, 2.172, 24.66], [3.226, 7.381, 20.532], [8.665, 3.91, 22.683], [8.582, 3.768, 20.529], [1.031, 5.673, 24.696], [9.9, 9.234, 20.942], [3.472, 9.172, 24.644], [4.584, 2.241, 20.967], [0.694, 0.424, 22.888], [3.413, 0.433, 22.693], [4.458, 7.701, 16.815], [4.438, 5.711, 21.086], [2.169, 3.916, 24.278], [8.714, 2.171, 24.651], [4.304, 7.821, 18.913], [0.705, 7.42, 22.879], [7.376, 2.102, 20.437], [8.678, 7.422, 22.678], [8.48, 0.411, 20.521], [0.525, 5.681, 19.32], [7.338, 9.245, 21.012], [1.03, 9.167, 24.695], [9.735, 7.354, 19.112], [1.718, 7.344, 19.057], [5.004, 8.056, 14.866], [6.406, 8.086, 17.515], [4.803, 0.212, 18.984], [3.58, 9.19, 13.852], [10.527, 0.312, 11.049], [9.392, 0.089, 14.165], [3.421, 0.706, 13.734], [8.788, 6.372, 16.748], [7.741, 8.221, 11.983], [9.958, 0.766, 15.728], [10.483, 8.99, 17.169], [0.728, 4.561, 15.9], [1.654, 7.846, 10.569], [6.685, 9.246, 14.518], [5.684, 5.699, 16.775], [5.841, 2.669, 19.15], [8.753, 8.886, 14.898], [9.759, 7.679, 16.007], [10.458, 10.101, 12.772], [10.15, 4.242, 13.606], [8.583, -0.066, 17.071], [1.879, 0.178, 18.716], [3.176, 6.285, 16.752], [1.542, 0.022, 16.426], [1.884, 5.477, 20.73], [5.082, 0.545, 17.032], [0.765, 8.366, 13.406], [3.721, 9.842, 16.529], [1.706, 4.245, 18.31], [4.168, 4.715, 17.08]]}, "run_times": ["melt and quench of 2 cells with the learned potential PET-MAD, 64 runs (174 atoms): 2,272 to 5,808 s each on 4 vCPUs (AMD EPYC, Intel Xeon).", "r²SCAN relaxation, 127 runs (174 atoms): 98 to 1,355 s each on 16 vCPUs (AMD EPYC, Intel Xeon).", "HSE06 single point, 4 runs (174 atoms): 565 to 763 s each on 16 vCPUs (AMD EPYC)."]}